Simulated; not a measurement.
{"material": "amorphous SiO₂/largely crystalline HfO₂ with an oxide layer of 75% Na and 25% Ti", "family": "dipole layers between amorphous silica and largely crystalline hafnia", "design": {"dopant": "Ti", "codopant": "Na", "share": 75}, "added_cations_1e14_per_cm2": {"Na": 5.44, "Ti": 1.81}, "method": "Learned potentials made this structure. NEP89 quenched the two films, and PET-MAD relaxed them, and then, with every mass set to 25 u, melted the middle of the stack at 5000 K, held it at 3200 K for 4.5 ps, cooled it to 1400 K in 9 ps and then to 100 K, and relaxed it. r²SCAN at 500 eV (PAW, Γ point, dipole correction) then relaxed it for up to 12 steps, towards 0.12 eV/Å. Atoms tagged 0 stayed where the potentials put them, and those tagged 2 moved as one body. The undoped stacks' and crystalline oxides' values were calculated beforehand in the DFT code, with the same PAW files. A threshold shift is the vacuum step of a blank, which is the same stack with a layer of HfO₂, less this stack's.", "check_against_measurements": "This method missed its check: for six elements, differences between mean shifts were 0.32 V off, where 0.25 was allowed and predicting no change gives 0.44. That supports a large change's direction, and not its size. The other quantities are unchecked. No measured shift was compared for Na. Measured with Ti alone, in other stacks: about +0.25 V for 1 nm of its oxide (Maeng et al., Applied Physics Letters 96, 082905, 2010).", "limits": "There is no silicon channel, gate metal or fixed charge, and the layer was put at the interface by hand. The potentials have no explicit long-range electrostatics. PET-MAD's energies favour large dipoles more than r²SCAN's do, so it probably exaggerates differences between layers. The slab's free faces can set its gap. The melt's height is fixed by an assumed volume for each oxide, which the added thickness mostly repeats.", "note": "This is one small glass. Its step scatters from glass to glass by 0.6 to 1.2 V, depending on the layer, so only the mean of many is a prediction. A state's shares are as the DFT code divides it among the atoms, and another division would give other shares.", "zero_of_the_shifts": "The blank only adds HfO₂ to HfO₂, which should shift nothing, yet its vacuum step lies 0.26 ± 0.05 V from that of the stack with no layer, for an unknown cause. So the zero of these shifts is unsure by about that much, and those from the blank were mostly more negative than the measured ones.", "threshold_shift_of_all_cells_V": {"mean": -1.309, "standard_error": 0.075, "cells": 128, "mean_from_the_stack_with_no_layer": -1.045}, "r2SCAN": {"vacuum_step_hafnia_less_silica_eV": -1.035, "slab_gap_eV": 2.288, "highest_filled_state_shares": {"O": 0.94, "Si": 0.04, "Hf": 0.0, "Ti": 0.0, "Na": 0.02}, "lowest_empty_state_shares": {"O": 0.22, "Si": 0.01, "Hf": 0.02, "Ti": 0.74, "Na": 0.0}, "threshold_shift_V": -0.316, "largest_force_left_eV_per_angstrom": 0.116, "dopants": {"Na": {"effective_coordination_number": 3.58, "oxygen_bond_angstrom": 2.39, "share_of_its_oxygens_on_Si": 0.68, "share_of_its_oxygens_on_Hf": 0.37}, "Ti": {"effective_coordination_number": 4.07, "oxygen_bond_angstrom": 1.834, "share_of_its_oxygens_on_Si": 0.62, "share_of_its_oxygens_on_Hf": 0.38}}, "Si_O_Si_bridges": 42, "oxygens_on_one_Si": 12, "O_O_bonds": 0}, "structure_from_the_learned_potentials": {"cell_angstrom": [10.5, 10.5, 28.0], "elements": "O O O O Si O O Si O Si O Si O O O O O Si Si O O Si Si Si O Si O O O Si O O O Si Si O O O Si O Si O O Si O Si O O Si O O O O O Si O O O O O O Si O Si Si O O O Si O O Si O O Hf O O O O O Hf O Hf Hf O O O Hf Hf O Hf Hf O O Hf Hf O O O O O O O O O Hf O O Hf Hf O O O O O O O Hf O O O Hf Hf Hf O Hf Hf O O O Hf O O O Hf O O O Hf O Hf O Hf O Ti O Na O O O Na O O Na Na Na Ti Na O", "tags": "111010101100111010101010011111110101000001110000000000011001110011110001112212122212112122222111111122121221212212112121112111222212211221112122111111111111111", "positions_angstrom": [[5.851, 2.379, 13.628], [7.861, 8.056, 9.77], [9.632, 2.382, 11.888], [5.884, 2.443, 5.396], [0.385, 2.926, 10.976], [0.564, 1.267, 5.312], [7.359, 0.941, 12.115], [8.22, 1.629, 8.197], [8.943, 5.869, 8.902], [5.837, 3.475, 12.419], [4.979, 0.571, 7.162], [3.121, 4.092, 7.579], [7.289, 7.834, 12.483], [0.618, 9.063, 9.821], [0.941, 7.443, 14.983], [8.508, 2.124, 5.157], [9.35, 9.19, 11.733], [9.2, 8.319, 5.774], [1.499, 8.041, 8.905], [8.0, 7.351, 5.168], [5.674, 1.015, 9.691], [5.835, 0.018, 8.415], [8.382, 7.893, 11.368], [1.862, 1.843, 8.674], [3.276, 1.653, 5.528], [4.454, 7.719, 8.99], [8.308, 1.991, 9.751], [3.366, 4.83, 8.946], [0.083, 4.42, 10.491], [1.992, 7.807, 13.825], [7.283, 3.515, 11.666], [0.955, 6.576, 9.39], [7.012, 6.582, 7.445], [10.121, 5.88, 10.012], [3.934, 6.487, 6.066], [2.988, 8.278, 9.485], [9.583, 1.3, 7.393], [5.411, 6.386, 5.372], [4.66, 1.943, 6.346], [0.157, 7.94, 5.124], [6.974, 6.236, 5.844], [0.875, 0.238, 11.818], [3.138, 1.72, 9.636], [8.118, 2.155, 11.337], [1.915, 0.639, 7.582], [9.534, 1.0, 5.79], [1.792, 3.168, 7.711], [2.84, 7.321, 5.207], [8.152, 7.243, 8.405], [7.395, 0.229, 8.009], [2.162, 9.77, 5.321], [4.149, 7.168, 7.508], [7.429, 4.682, 5.525], [3.195, 5.057, 6.291], [1.643, 8.293, 5.704], [4.816, 3.021, 11.209], [5.062, 6.827, 10.128], [9.048, 9.944, 5.523], [7.467, 2.858, 7.439], [9.51, 6.677, 11.286], [5.413, 4.896, 12.987], [6.728, 0.972, 13.674], [4.41, 3.12, 7.436], [1.981, 0.748, 5.937], [4.453, 1.587, 10.535], [0.605, 1.96, 9.687], [5.411, 9.047, 8.793], [1.705, 2.863, 11.925], [7.337, 3.072, 5.83], [9.196, 7.953, 7.377], [1.437, 8.235, 7.301], [0.425, 9.244, 11.421], [5.554, 3.652, 17.125], [0.562, 8.543, 19.199], [2.255, 0.544, 22.447], [0.502, 6.943, 22.872], [3.0, 3.926, 14.549], [2.258, 9.791, 20.863], [6.09, 0.996, 17.818], [5.756, 9.798, 20.86], [9.254, 0.546, 22.445], [5.755, 7.271, 21.061], [9.344, 9.684, 18.591], [5.755, 0.548, 22.444], [8.897, 0.946, 17.869], [0.534, 3.392, 19.192], [5.755, 2.021, 21.054], [9.051, 4.86, 18.758], [7.506, 8.385, 21.343], [7.506, 4.503, 22.817], [5.755, 5.798, 22.448], [0.507, 3.131, 21.345], [4.006, 4.502, 22.82], [2.372, 5.976, 16.987], [5.674, 9.834, 18.71], [10.404, 2.185, 17.597], [5.634, 10.267, 14.025], [4.133, 5.823, 18.773], [3.139, 8.857, 14.419], [2.404, 3.044, 17.311], [0.505, 4.501, 22.817], [9.256, 7.266, 21.051], [0.846, 0.504, 18.318], [7.508, 6.945, 22.87], [7.481, 8.981, 19.115], [7.506, 3.135, 21.343], [2.255, 7.264, 21.057], [2.329, 8.594, 17.176], [4.004, 8.383, 21.347], [2.249, 4.643, 18.623], [7.506, 9.753, 22.818], [0.504, 9.75, 22.814], [7.484, 3.482, 19.304], [2.255, 2.014, 21.056], [3.858, 0.529, 18.93], [4.085, 8.479, 19.163], [4.003, 6.944, 22.875], [5.924, 4.731, 18.755], [9.256, 2.017, 21.056], [9.551, 8.524, 16.983], [3.986, 3.372, 19.285], [3.927, 7.233, 17.379], [4.005, 3.134, 21.345], [4.146, 5.456, 14.383], [3.778, 1.06, 16.071], [2.274, 9.807, 18.82], [2.255, 5.794, 22.449], [5.755, 4.549, 20.862], [4.004, 1.694, 22.871], [4.006, 9.752, 22.821], [2.291, 2.358, 15.388], [7.504, 1.695, 22.869], [9.253, 9.794, 20.86], [1.312, 8.317, 12.426], [4.442, 2.116, 17.768], [9.256, 4.544, 20.859], [0.505, 1.692, 22.875], [0.318, 5.879, 18.366], [0.692, 7.399, 17.034], [4.005, 0.563, 11.707], [9.255, 5.797, 22.443], [4.924, 6.472, 15.846], [0.506, 8.38, 21.343], [2.257, 4.543, 20.864], [4.312, 9.947, 15.263], [0.394, 2.061, 15.658], [5.299, 8.472, 11.794], [2.943, 6.577, 13.31], [7.434, 5.957, 18.424], [5.032, 9.094, 16.734], [7.8, 8.671, 14.631], [9.197, 3.736, 17.186], [7.893, 0.882, 14.716], [9.938, 1.035, 13.877], [7.47, 2.267, 16.58], [3.066, 5.707, 10.876], [2.334, 1.155, 12.261], [5.613, 4.79, 9.208], [2.354, 0.919, 13.97]]}, "structure_after_r2SCAN": {"cell_angstrom": [10.5, 10.5, 28.0], "elements": "O O O O Si O O Si O Si O Si O O O O O Si Si O O Si Si Si O Si O O O Si O O O Si Si O O O Si O Si O O Si O Si O O Si O O O O O Si O O O O O O Si O Si Si O O O Si O O Si O O Hf O O O O O Hf O Hf Hf O O O Hf Hf O Hf Hf O O Hf Hf O O O O O O O O O Hf O O Hf Hf O O O O O O O Hf O O O Hf Hf Hf O Hf Hf O O O Hf O O O Hf O O O Hf O Hf O Hf O Ti O Na O O O Na O O Na Na Na Ti Na O", "tags": "111010101100111010101010011111110101000001110000000000011001110011110001112212122212112122222111111122121221212212112121112111222212211221112122111111111111111", "positions_angstrom": [[6.015, 2.516, 13.632], [7.852, 8.06, 9.763], [9.637, 2.398, 11.896], [5.884, 2.443, 5.396], [0.404, 2.94, 11.008], [0.564, 1.267, 5.312], [7.351, 0.994, 12.053], [8.22, 1.629, 8.197], [8.935, 5.862, 8.905], [5.909, 3.552, 12.378], [4.979, 0.571, 7.162], [3.121, 4.092, 7.579], [7.24, 7.929, 12.485], [0.628, 9.195, 9.757], [0.927, 7.624, 14.788], [8.508, 2.124, 5.157], [9.359, 9.173, 11.688], [9.2, 8.319, 5.774], [1.471, 8.087, 8.906], [8.0, 7.351, 5.168], [5.698, 1.071, 9.649], [5.835, 0.018, 8.415], [8.339, 7.906, 11.376], [1.862, 1.843, 8.674], [3.276, 1.653, 5.528], [4.436, 7.728, 8.992], [8.374, 1.997, 9.732], [3.346, 4.842, 8.944], [0.117, 4.44, 10.518], [2.032, 7.832, 13.648], [7.31, 3.569, 11.545], [0.889, 6.657, 9.448], [7.012, 6.582, 7.445], [10.08, 5.888, 10.048], [3.934, 6.487, 6.066], [2.967, 8.277, 9.478], [9.583, 1.3, 7.393], [5.411, 6.386, 5.372], [4.66, 1.943, 6.346], [0.157, 7.94, 5.124], [6.974, 6.236, 5.844], [0.865, 0.205, 11.94], [3.161, 1.792, 9.611], [8.14, 2.193, 11.298], [1.915, 0.639, 7.582], [9.534, 1.0, 5.79], [1.792, 3.168, 7.711], [2.84, 7.321, 5.207], [8.152, 7.243, 8.405], [7.395, 0.229, 8.009], [2.162, 9.77, 5.321], [4.149, 7.168, 7.508], [7.429, 4.682, 5.525], [3.195, 5.057, 6.291], [1.643, 8.293, 5.704], [4.828, 3.007, 11.256], [5.039, 6.849, 10.142], [9.048, 9.944, 5.523], [7.467, 2.858, 7.439], [9.412, 6.637, 11.319], [5.544, 5.011, 12.885], [6.739, 1.021, 13.608], [4.41, 3.12, 7.436], [1.981, 0.748, 5.937], [4.475, 1.612, 10.502], [0.643, 1.953, 9.734], [5.386, 9.062, 8.803], [1.704, 2.836, 11.988], [7.337, 3.072, 5.83], [9.196, 7.953, 7.377], [1.437, 8.235, 7.301], [0.423, 9.259, 11.365], [5.584, 3.989, 16.836], [0.643, 8.88, 18.915], [2.317, 0.89, 22.176], [0.564, 7.288, 22.6], [3.238, 4.008, 14.374], [2.32, 10.136, 20.592], [6.163, 1.336, 17.586], [5.818, 10.144, 20.588], [9.316, 0.891, 22.174], [5.817, 7.617, 20.789], [9.409, 10.044, 18.333], [5.817, 0.894, 22.172], [8.962, 1.295, 17.604], [0.576, 3.731, 18.928], [5.817, 2.367, 20.782], [9.112, 5.17, 18.48], [7.568, 8.73, 21.072], [7.568, 4.848, 22.545], [5.817, 6.143, 22.177], [0.568, 3.476, 21.074], [4.068, 4.847, 22.549], [2.431, 6.307, 16.752], [5.731, 10.166, 18.439], [10.473, 2.515, 17.316], [5.52, 10.436, 13.849], [4.2, 6.162, 18.528], [3.196, 8.888, 14.166], [2.404, 3.364, 17.042], [0.567, 4.846, 22.545], [9.318, 7.612, 20.779], [0.905, 0.86, 18.111], [7.57, 7.29, 22.599], [7.546, 9.33, 18.841], [7.568, 3.48, 21.071], [2.317, 7.609, 20.786], [2.378, 8.962, 16.88], [4.066, 8.728, 21.076], [2.3, 4.965, 18.366], [7.567, 10.098, 22.547], [0.566, 10.096, 22.543], [7.536, 3.82, 19.017], [2.317, 2.359, 20.784], [3.944, 0.868, 18.742], [4.127, 8.812, 18.902], [4.065, 7.289, 22.604], [5.987, 5.08, 18.466], [9.318, 2.362, 20.784], [9.608, 8.882, 16.725], [4.032, 3.716, 19.01], [3.98, 7.565, 17.135], [4.066, 3.48, 21.074], [4.311, 5.593, 14.296], [3.756, 1.281, 16.003], [2.35, 10.163, 18.552], [2.317, 6.14, 22.177], [5.816, 4.895, 20.59], [4.066, 2.039, 22.6], [4.068, 10.098, 22.549], [2.346, 2.534, 15.189], [7.566, 2.041, 22.598], [9.315, 10.14, 20.589], [1.372, 8.236, 12.2], [4.512, 2.43, 17.54], [9.318, 4.889, 20.588], [0.567, 2.037, 22.603], [0.375, 6.213, 18.145], [0.734, 7.738, 16.834], [3.995, 0.504, 11.584], [9.317, 6.142, 22.171], [5.05, 6.753, 15.684], [0.568, 8.726, 21.071], [2.319, 4.888, 20.593], [4.162, 10.178, 15.039], [0.442, 2.234, 15.379], [5.226, 8.528, 11.83], [2.974, 6.562, 13.233], [7.509, 6.285, 18.134], [5.046, 9.407, 16.492], [7.708, 8.768, 14.733], [9.282, 4.067, 16.887], [7.87, 0.786, 14.662], [9.917, 0.92, 13.857], [7.526, 2.588, 16.311], [2.964, 5.836, 10.835], [2.374, 1.124, 12.214], [5.582, 4.835, 9.277], [2.631, 0.916, 13.926]]}, "run_times": ["melt and quench of 2 cells with the learned potential PET-MAD, 64 runs (159 atoms): 2,550 to 6,234 s each on 4 vCPUs (AMD EPYC, Intel Xeon).", "r²SCAN relaxation, 128 runs (159 atoms): 99 to 938 s each on 16 vCPUs (AMD EPYC, Intel Xeon).", "HSE06 single point, 4 runs (159 atoms): 542 to 815 s each on 16 vCPUs (AMD EPYC, Intel Xeon)."]}